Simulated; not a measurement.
{"formula": "La23Mg4Rh7", "space_group": "P6_3mc", "property": "orbital make-up of the electronic states", "method": {"name": "r²SCAN, with Löwdin's projections of the states", "program": "our DFT code", "known_error": "In our tests on 61 crystals, our DFT code and VASP agreed within 0.05 eV on a centre and 1 point on a share nine times in ten, but another choice of orbitals often changes a share by 10 to 60% of itself, and typically moves a centre by 0.1 eV, or by 0.3 for an early metal's d and 0.7 for a metal's p."}, "notes": ["Our DFT code projects the states on free atoms' orbitals, made orthogonal by Löwdin's method, and our own script averages over energy, so counts and shares are approximate.", "A shell's centre is the mean energy of the middle 80% of its filled states, over all its element's atoms, and its marks are the means around their 10% and 90% points. Its count includes its share of the bonds, so a formally empty shell has one too.", "Energies are from the Fermi level, and states are counted down to −12 eV, or −17 for La 5d. A shell may have gaps between its marks, so its centre is a mean and needn't be a level. Weight in a distant band can pull a mark far out, and the centre too.", "Densities of states are of both spins, and are converged to about 5%, except beside narrow peaks and in dips. Those at the Fermi level are averaged over about 0.1 eV, so beside a steep edge they take in its tail.", "The rest of the states lies in shells that aren't named, such as most elements' outer s, or in no orbital, as between the atoms. Most metals' empty p shells aren't projected on, so their neighbours' counts and shares take in part of that weight.", "The d shell of La is wide enough to take in part of the neighbours' states, so its weight in the filled states and at the Fermi level can be too high.", "The f shell of La is empty in the free atom, so its count is mixed in from other states, and its weight in the filled states and at the Fermi level depends much on the projection."], "caution": "The crystal's structure or ground state is in some doubt; see the notes after the results.", "values": {"filled_shells": {"La 5d": {"electrons_per_atom": 2.3, "centre_eV": -1.41, "lower_mark_eV": -3.0, "upper_mark_eV": -0.2}, "La 4f": {"electrons_per_atom": 0.1, "centre_eV": -1.51, "lower_mark_eV": -2.9, "upper_mark_eV": -0.2}, "Rh 4d": {"electrons_per_atom": 8.3, "centre_eV": -2.67, "lower_mark_eV": -3.1, "upper_mark_eV": -2.0}}, "states_at_the_fermi_level_per_eV_per_atom": 1.02, "mean_states_per_eV_per_atom_in_ranges_from_the_fermi_level": {"−1.5 to 0 eV": 0.9, "−0.3 to 0 eV": 0.96, "0 to 0.3 eV": 1.05, "0 to 1.5 eV": 1.41}, "shares_at_the_fermi_level_percent": {"La 5d": 74, "La 4f": 6, "Rh 4d": 5, "the rest": 15}, "states_at_the_fermi_level_per_eV_per_atom_of_its_element": {"La 5d": 1.11, "La 4f": 0.096, "Rh 4d": 0.23}}, "structure": {"cell": {"a": 10.206, "c": 23.153}, "sites": [["La", "2a", 0, 0, 0], ["La", "2b", "1/3", "2/3", 0.1488], ["La", "6c", 0.1275, 0.8725, 0.1333], ["La", "6c", 0.2059, 0.7941, 0.2829], ["La", "6c", 0.2081, 0.7919, 0.45], ["La", "6c", 0.2073, 0.7927, 0.7209], ["La", "6c", 0.2092, 0.7908, 0.991], ["La", "6c", 0.4596, 0.5404, 0.8567], ["La", "6c", 0.4597, 0.5403, 0.5873], ["Mg", "2a", 0, 0, 0.2513], ["Mg", "6c", 0.1038, 0.8962, 0.8635], ["Rh", "2b", "1/3", "2/3", 0.3678], ["Rh", "6c", 0.1437, 0.8563, 0.5625], ["Rh", "6c", 0.4808, 0.5192, 0.2142]], "relaxed_in": "r²SCAN", "starting_structure": "a calculated one from the Materials Project"}, "ground_state": {"method": "r²SCAN", "program": "our DFT code", "energy_above_hull_meV_per_atom": 0, "magnetic_order": "ferromagnetic", "kind_of_order_is_decided_in_this_method": false}, "notes_on_the_results": {"notes": ["Within 1.5 eV of the Fermi level the density of states, per eV and atom and averaged over about 0.1 eV, is highest (2.34) at the upper end of that range. Within 1.5 eV of the Fermi level it is lowest (0.36) at the lower end of that range.", "The remaining notes are on the crystal's structure and ground state.", "The magnetic order is undecided, since the lowest states are too close to rank with confidence. DFT often gives a metal weak moments that the real one lacks, so this one's may not be real."]}, "run_times": {"this_property": ["Our DFT code, r²SCAN single point with density of states (68 atoms, 48 k-points, 192-point k-mesh for the density of states, spin-polarised): 69 min on 16 vCPUs (AMD EPYC).", "Our DFT code, r²SCAN single point with density of states (68 atoms, 108 k-points, 192-point k-mesh for the density of states, spin-polarised): 62 min on 32 vCPUs (Intel Xeon).", "Together these used 51 vCPU-hours."]}}